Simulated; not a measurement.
{"formula": "GaH2P3O10·2H2O", "space_group": "P2/c", "property": "band gap", "method": {"name": "HSE06, without phonons or spin–orbit coupling, but for the values that name the coupling", "program": "dft"}, "values": {"band_gap_eV": 7.47, "gap_type": "direct", "valence_top_at": "Γ", "conduction_bottom_at": "Γ", "least_direct_gap_eV": 7.47, "band_gap_with_spin_orbit_eV": 7.47}, "structure": {"cell": {"a": 7.824, "b": 4.877, "c": 11.759, "beta": 96.44}, "sites": [["Ga", "2a", 0, 0, 0], ["H", "4g", 0.2996, 0.0918, 0.3728], ["H", "4g", 0.4773, 0.0459, 0.8615], ["H", "4g", 0.5048, 0.3777, 0.3647], ["P", "2e", 0, 0.7567, 0.25], ["P", "4g", 0.2263, 0.4924, 0.0965], ["O", "4g", 0.0773, 0.0833, 0.8517], ["O", "4g", 0.1449, 0.44, 0.7142], ["O", "4g", 0.1456, 0.3216, 0.5035], ["O", "4g", 0.1999, 0.1908, 0.0751], ["O", "4g", 0.4115, 0.1213, 0.3469], ["O", "4g", 0.4199, 0.4449, 0.6242]], "relaxed_in": "r²SCAN+rVV10", "starting_structure": "a calculated one from the Materials Cloud three-dimensional crystals database, as copied in the data set Massive Atomic Diversity"}, "ground_state": {"method": "r²SCAN+rVV10", "program": "dft", "energy_above_hull_meV_per_atom": 9, "band_gap_eV": 6.15, "magnetic_order": "none"}, "notes_on_the_results": {"notes": ["Spin–orbit coupling doesn't change the gap in r²SCAN on this structure, and so is taken not to change HSE06's."], "on_the_method": {"known_error": "In our tests on 19 crystals other than halides to which it gave over 6 eV, HSE06 missed the measured gap, mostly an edge of absorption, by 0.65 eV on average, and was usually too narrow."}}, "run_times": {"this_property": ["HSE06 single point with band energies (44 atoms, 18 k-points, bands at 7 k-points): 47 s on 16 vCPUs (AMD EPYC).", "r²SCAN single point (44 atoms, 24 k-points): 17 s on 4 vCPUs (AMD EPYC).", "r²SCAN single point (44 atoms, 96 k-points): 15 s on 16 vCPUs (AMD EPYC).", "r²SCAN single point with band energies, 2 runs (44 atoms, 24 k-points): 8 s (bands at 11 k-points) and 17 s (bands at 76 k-points) on 16 vCPUs (AMD EPYC).", "r²SCAN+SOC single point with band energies (44 atoms, 24 k-points, with a search for the band edges over many further k-points): 39 s on 16 vCPUs (AMD EPYC).", "Together these used 35 vCPU-minutes.", "Of these, the runs added for a study of the band edges with spin–orbit coupling (methods run: r²SCAN, r²SCAN+SOC) used 22 vCPU-minutes.", "A calculation may also rest on runs that weren't added for it."]}}